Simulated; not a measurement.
{"formula": "YRh2Zn2", "space_group": "P4/mbm", "property": "relaxed structure and formation energy", "method": {"name": "r²SCAN", "program": "dft", "known_error": "On alloys and other crystals with few anions or none in our tests, it missed measured formation enthalpies by 0.05 eV per atom and volumes by 1.5% on average. Its competing phases and elements may have used any of our builds. Put on one zero, their energies agreed within 0.13 meV per atom in nine of ten, but about one magnetic run in fifty ended in another state."}, "notes": ["A learned potential took the relaxation's first steps, and DFT finished it. No distortion of lower symmetry was looked for, except any that an order of spins or orbitals brings, so the crystal may be unstable against one.", "The hull is built from a list of measured and predicted phases of these elements, in the same method. Most of those were relaxed by a learned potential and then loosely by DFT, which in a few left the potential's cell as it was.", "In our tests the cohesive energies of 22 transition metals missed by 0.4 eV per atom on average, and a compound carries its elements' errors in proportion.", "The states at the Fermi level are averaged over about 0.1 eV.", "The formation energy is relative to hcp Y (ferromagnetic in r²SCAN, unlike the real metal; the moments lower that metal by about 40 meV per Y atom), fcc Rh and hcp Zn.", "Our list of phases has no other structure of this formula, so none was compared."], "structure": {"cell": {"a": 7.222, "c": 3.062}, "sites": [["Y", "2a", 0, 0, 0], ["Rh", "4h", 0.1762, 0.6762, 0.5], ["Zn", "4g", 0.3806, 0.8806, 0]], "relaxed_in": "r²SCAN", "before_relaxation": {"source": "a calculated one from the Alexandria database", "space_group": "P4/mbm", "cell": {"a": 7.289, "c": 3.1}, "sites": [["Y", "2a", 0, 0, 0], ["Rh", "4h", 0.1761, 0.6761, 0.5], ["Zn", "4g", 0.3801, 0.8801, 0]]}}, "values": {"formation_energy_eV_per_atom": -0.574, "energy_above_hull_meV_per_atom": 61, "cohesive_energy_eV_per_atom": 4.16, "band_gap_eV": 0.0, "states_at_fermi_level_per_eV_per_atom": 0.24, "unenhanced_sommerfeld_coefficient_mJ_per_K2_per_mol_of_atoms": 0.57, "density_g_per_cm3": 8.85, "volume_Å3_per_atom": 15.97, "magnetic_order": "none", "dimensions_of_bonding": 3, "is_polar": false, "nearest_neighbours_Å": {"Zn–Zn": 2.44, "Rh–Zn": 2.59, "Y–Zn": 2.88}, "neighbours": {"Y": "4 Zn at 2.88 Å, 2 Y at 3.06 Å and 8 Rh at 3.07 Å", "Rh": "6 Zn (2 at 2.59 and 4 at 2.66 Å), 2 Rh at 3.06 Å and 4 Y at 3.07 Å", "Zn": "3 Zn (1 at 2.44 and 2 at 3.06 Å), 6 Rh (2 at 2.59 and 4 at 2.66 Å) and 2 Y at 2.88 Å"}, "lowest_mixture_of_other_formulas": [{"formula": "YRhZn", "space_group": "Pnma", "share_of_atoms": 0.429, "formation_energy_eV_per_atom": -0.753, "structure_is_from": "the Materials Project"}, {"formula": "Rh3Zn4", "space_group": "R-3", "share_of_atoms": 0.4, "formation_energy_eV_per_atom": -0.451, "structure_is_from": "Alexandria"}, {"formula": "Y2Rh3Zn", "space_group": "R-3m", "share_of_atoms": 0.171, "formation_energy_eV_per_atom": -0.77, "structure_is_by_analogy": true}], "energy_above_that_mixture_meV_per_atom": 61}, "notes_on_the_results": {"notes": ["No lower state came from starting with parallel spins."]}, "run_times": {"relaxation_and_ground_state": ["The learned potential PET-MAD, first guess at the structure, which DFT may not use (10 atoms): 15 s on 4 vCPUs (AMD EPYC).", "r²SCAN single point, 5 runs (10 atoms): from 7 s (192 k-points, light settings) to 16 s (192 k-points, spin-polarised, light settings) on 4 vCPUs (AMD EPYC), summing to 58 s.", "r²SCAN relaxation (10 atoms, 252 k-points, 6 steps): 9 s on 16 vCPUs (AMD EPYC).", "r²SCAN single point with band energies (10 atoms, 288 k-points, bands at 158 k-points): 10 s on 16 vCPUs (AMD EPYC).", "Together these used 9.9 vCPU-minutes."]}}